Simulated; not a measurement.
{"formula": "YSi", "space_group": "Cmcm", "property": "phonon spectrum", "method": {"name": "harmonic phonons by finite displacements in r²SCAN", "program": "The DFT code for the forces and phonopy 4.13 for the interpolation, with our own scripts for the force constants and sums", "known_error": "In our tests on crystals that r²SCAN makes metals without moments, the entropy at 298 K was typically 2% from the measured one and at worst 13% too low (13 crystals), the highest optical frequency at Γ, without any longitudinal shift, typically 4% and at worst 14% (14), and the zone's boundary wasn't tested."}, "notes": ["The force constants are from frozen waves at 8 distinct wavevectors, on a superlattice that is at least 8 Å across.", "The electrons are smeared by 0.15 eV, which weakens any anomaly that comes from the Fermi surface.", "On a superlattice under 10 Å across the displacements may be off by 5% or more, since it has few of the long waves on which they rest.", "The sums over the modes are given whether or not the crystal survives to each temperature, and leave out anharmonicity, thermal expansion and the electrons' part.", "The k-points can move a metal's low modes far: in our tests a denser mesh raised one by half in one metal, and made a large imaginary one real in another.", "An instability that the Fermi surface causes between the calculated wavevectors could be missed, as could a weak one to a uniform strain.", "The Debye temperature is that of a Debye spectrum with the same mean frequency, and can lie far from the usual one, which rests on the sound waves.", "The dispersion's lines are in the reciprocal axes of the conventional cell, and run from Γ up to the wave that doubles the primitive cell. A point with * is interpolated, which is least sure for the lowest branches, and can make a real mode imaginary. On a superlattice under 10 Å across, a low mode with * can be off by half or more, as one was in our test of HfVGe.", "Wavevectors q are in the reciprocal axes of the conventional cell."], "structure": {"cell": {"a": 4.287, "b": 10.561, "c": 3.84}, "sites": [["Y", "4c", 0, 0.1404, 0.25], ["Si", "4c", 0, 0.4244, 0.25]], "relaxed_in": "r²SCAN", "starting_structure": "a calculated one from the Materials Project"}, "values": {"has_imaginary_modes": false, "highest_frequency_cm-1": 340, "optical_frequencies_at_gamma_cm-1": [155, 156, 168, 229, 250, 282, 291, 334, 339], "frequencies_at_zone_boundary_cm-1": {"q = (1, 0, 0)": [83, 98, 123, 132, 145, 163, 219, 250, 282, 288, 319, 340], "q = (0, 0, 1/2)": [121, 121, 160, 160, 160, 160, 231, 231, 265, 265, 318, 318], "q = (1/2, 1/2, 1/2)": [122, 122, 141, 141, 156, 156, 218, 218, 291, 291, 324, 324], "q = (1/2, 1/2, 0)": [130, 136, 144, 149, 157, 169, 221, 225, 283, 290, 327, 332], "q = (1, 0, 1/2)": [133, 133, 164, 164, 165, 165, 228, 228, 265, 265, 320, 320]}, "dispersion_cm-1": {"(ζ, 0, 0)": {"ζ = 0": [0, 0, 0, 155, 156, 168, 229, 250, 282, 291, 334, 338], "ζ = 1/4*": [74, 90, 107, 152, 159, 162, 228, 239, 286, 288, 332, 335], "ζ = 1/2*": [127, 140, 145, 149, 157, 168, 221, 225, 282, 290, 327, 332], "ζ = 3/4*": [117, 123, 130, 142, 148, 170, 218, 238, 285, 286, 322, 337], "ζ = 1": [83, 98, 123, 132, 145, 163, 219, 250, 282, 288, 319, 340]}, "(0, ζ, 0)": {"ζ = 0": [0, 0, 0, 155, 156, 168, 229, 250, 282, 291, 334, 338], "ζ = 1/4*": [27, 31, 52, 152, 154, 166, 229, 250, 282, 290, 332, 339], "ζ = 1/2*": [52, 59, 99, 144, 147, 162, 227, 250, 282, 289, 327, 339], "ζ = 3/4*": [73, 84, 132, 134, 138, 160, 223, 250, 282, 288, 322, 340], "ζ = 1": [83, 98, 123, 132, 145, 163, 219, 250, 282, 288, 319, 340]}, "(0, 0, ζ)": {"ζ = 0": [0, 0, 0, 155, 156, 168, 229, 250, 282, 291, 334, 338], "ζ = 1/8*": [35, 49, 62, 154, 159, 165, 232, 248, 278, 289, 320, 338], "ζ = 1/4*": [68, 95, 112, 155, 157, 167, 234, 249, 270, 284, 293, 338], "ζ = 3/8*": [97, 134, 137, 149, 160, 170, 232, 241, 264, 274, 293, 334], "ζ = 1/2": [121, 121, 160, 160, 160, 160, 231, 231, 265, 265, 318, 318]}}, "density_of_states": {"bin_width_cm-1": 20, "percent_of_modes": [0, 0, 1, 1, 2, 5, 12, 23, 7, 0, 2, 10, 5, 5, 15, 4, 10, 0]}, "mean_frequency_cm-1": 208, "mean_frequency_by_element_cm-1": {"Y": 150, "Si": 266}, "debye_temperature_of_the_mean_frequency_K": 399, "widest_gap_cm-1": 39, "branch_groups": [{"branches": 6, "range_cm-1": [0, 174], "kinetic_energy_percent": {"Y": 91}}, {"branches": 2, "range_cm-1": [213, 254], "kinetic_energy_percent": {"Si": 84, "Y": 16}}, {"branches": 4, "range_cm-1": [263, 340], "kinetic_energy_percent": {"Si": 94}}], "zero_point_energy_meV_per_atom": 38.7, "vibrational_free_energy_meV_per_atom": {"50 K": 39, "100 K": 36, "200 K": 22, "298 K": -2, "600 K": -118, "1000 K": -330}, "vibrational_entropy_J_per_K_mol_atoms": {"50 K": 1.5, "100 K": 7.4, "200 K": 19.2, "298 K": 27.9, "600 K": 44.5, "1000 K": 57.0}, "isochoric_heat_capacity_J_per_K_mol_atoms": {"50 K": 4.4, "100 K": 12.9, "200 K": 20.5, "298 K": 22.7, "600 K": 24.4, "1000 K": 24.7}, "isochoric_specific_heat_at_298_K_J_per_g_K": 0.389, "mean_on_site_force_constant_N_per_m": {"Y": 128, "Si": 122}, "rms_displacement_along_one_axis_at_298_K_Å": {"Y": 0.069, "Si": 0.075}, "rms_displacement_along_one_axis_at_0_K_Å": {"Y": 0.037, "Si": 0.05}, "rms_displacement_by_axis_at_298_K_Å": {"Y": {"a": 0.069, "b": 0.069, "c": 0.071}, "Si": {"a": 0.073, "b": 0.08, "c": 0.072}}}, "ground_state": {"method": "r²SCAN", "program": "dft", "energy_above_hull_meV_per_atom": 0, "magnetic_order": "none"}, "notes_on_the_results": {"notes": ["The zone's boundary is listed only where a wave doubles the cell. The softest mode there has 73% of its kinetic energy on Y and 27% on Si, and moves the atoms mostly along c."]}, "run_times": {"this_property": ["r²SCAN single point, 28 runs: from 11 s (4 atoms, 1,680 k-points) to 41 s (16 atoms, 420 k-points) on 16 vCPUs, summing to 11 min.", "phonopy, phonon spectrum and thermal properties from given force constants (4 atoms): 2 s on 4 vCPUs (Intel Xeon).", "phonopy, phonon density of states from given force constants (4 atoms): 1 s on 4 vCPUs (Intel Xeon).", "phonopy, phonon dispersion from given force constants (4 atoms): 2 s on 4 vCPUs (Intel Xeon).", "Together these used 2.9 vCPU-hours."]}}